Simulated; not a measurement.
{"formula": "ScHfGa3", "space_group": "Cmcm", "property": "orbital make-up of the electronic states", "method": {"name": "r²SCAN, with Löwdin's projections of the states", "program": "our DFT code", "known_error": "In our tests on 61 crystals, our DFT code and VASP agreed within 0.05 eV on a centre and 1 point on a share nine times in ten, but another choice of orbitals often changes a share by 10 to 60% of itself, and typically moves a centre by 0.1 eV, or by 0.3 for an early metal's d and 0.7 for a metal's p."}, "notes": ["Our DFT code projects the states on free atoms' orbitals, made orthogonal by Löwdin's method, and our own script averages over energy, so counts and shares are approximate.", "A shell's centre is the mean energy of the middle 80% of its filled states, over all its element's atoms, and its marks are the means around their 10% and 90% points. Its count includes its share of the bonds, so a formally empty shell has one too.", "Energies are from the Fermi level, and states are counted down to −17 eV. A shell may have gaps between its marks, so its centre is a mean and needn't be a level. Weight in a distant band can pull a mark far out, and the centre too.", "Densities of states are of both spins, and are converged to about 5%, except beside narrow peaks and in dips. Those at the Fermi level are averaged over about 0.1 eV, so beside a steep edge they take in its tail.", "The rest of the states lies in shells that aren't named, such as most elements' outer s, or in no orbital, as between the atoms. Most metals' empty p shells aren't projected on, so their neighbours' counts and shares take in part of that weight.", "The d shell of Sc is wide enough to take in part of the neighbours' states, so its weight in the filled states and at the Fermi level can be too high.", "These states are calculated without spin–orbit coupling, which would split Hf 5d."], "structure": {"cell": {"a": 3.36, "b": 25.449, "c": 4.171}, "sites": [["Sc", "4c", 0, 0.0741, 0.25], ["Hf", "4c", 0, 0.7867, 0.25], ["Ga", "4c", 0, 0.3794, 0.25], ["Ga", "4c", 0, 0.4754, 0.25], ["Ga", "4c", 0, 0.6764, 0.25]], "relaxed_in": "r²SCAN", "starting_structure": "a calculated one from the Alexandria database"}, "values": {"filled_shells": {"Sc 3d": {"electrons_per_atom": 1.9, "centre_eV": -1.86, "lower_mark_eV": -6.3, "upper_mark_eV": -0.3}, "Hf 5d": {"electrons_per_atom": 3.1, "centre_eV": -1.98, "lower_mark_eV": -6.0, "upper_mark_eV": -0.3}, "Ga 4s": {"electrons_per_atom": 1.0, "centre_eV": -7.41, "lower_mark_eV": -10.0, "upper_mark_eV": -3.4}, "Ga 4p": {"electrons_per_atom": 2.3, "centre_eV": -3.48, "lower_mark_eV": -8.0, "upper_mark_eV": -1.0}}, "states_at_the_fermi_level_per_eV_per_atom": 0.4, "mean_states_per_eV_per_atom_in_ranges_from_the_fermi_level": {"−1.5 to 0 eV": 0.52, "−0.3 to 0 eV": 0.47, "0 to 0.3 eV": 0.38, "0 to 1.5 eV": 0.4}, "shares_at_the_fermi_level_percent": {"Hf 5d": 36, "Sc 3d": 33, "Ga 4p": 25, "Ga 4s": 2, "the rest": 4}, "states_at_the_fermi_level_per_eV_per_atom_of_its_element": {"Sc 3d": 0.66, "Hf 5d": 0.72, "Ga 4s": 0.016, "Ga 4p": 0.17}}, "ground_state": {"method": "r²SCAN", "program": "our DFT code", "energy_above_hull_meV_per_atom": 37, "magnetic_order": "none"}, "notes_on_the_results": {"notes": ["Within 1.5 eV of the Fermi level the density of states, per eV and atom and averaged over about 0.1 eV, is highest (0.73) at −0.75 eV. Within 1.5 eV of the Fermi level it is lowest (0.36) at +0.90 eV."]}, "run_times": {"this_property": ["Our DFT code, r²SCAN single point with density of states (10 atoms, 1,089 k-points, 6,400-point k-mesh for the density of states): 91 s on 16 vCPUs (AMD EPYC)."]}}